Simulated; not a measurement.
{"formula": "EuPdTeO6", "space_group": "P312", "property": "band gap", "method": {"name": "HSE06, without phonons or spin–orbit coupling", "program": "dft", "known_error": "In our one test on a magnet of a 4d or 5d metal HSE06's gap was about 2 eV wider than the measured one, and in 44 magnetic insulators of 3d metals it missed by 0.7 eV on average."}, "notes": ["The least direct gap is taken within one spin.", "HSE06's band edges were sought on its k-mesh, at points where the ground state's bands lie at or near their edges, and where its own levels pointed to a narrower gap. So a place that symmetry doesn't fix is usually taken from those bands, and is only rough.", "HSE06 with spin–orbit coupling isn't set up here for magnets.", "Spin–orbit coupling, which is left out, splits a partly filled f shell, and may change this gap markedly.", "Coordinates of k are in the reciprocal axes of the conventional cell.", "The remaining notes are on the crystal's structure and ground state.", "r²SCAN can make the volume of a compound of divalent Eu 5% too small. It also binds trivalent Eu too weakly, by about 0.6 eV for each Eu atom beyond its usual error, in our test against measurement.", "r²SCAN can give a metal moments that are too large, or that the real one lacks, and can choose the wrong order."], "caution": "Some of these results are doubtful; see the notes after them.", "structure": {"cell": {"a": 5.238, "c": 5.116}, "sites": [["Eu", "1a", 0, 0, 0], ["Pd", "1d", "1/3", "2/3", 0.5], ["Te", "1f", "2/3", "1/3", 0.5], ["O", "6l", 0.3734, 0.0169, 0.713]], "relaxed_in": "r²SCAN", "starting_structure": "a guess, made by putting other elements into another crystal's structure, and relaxing or resizing it with learned potentials"}, "values": {"band_gap_eV": 0.51, "gap_type": "indirect", "valence_top_at": "Γ", "conduction_bottom_at": "near k = (0.65, −0.33, 0.2)", "least_direct_gap_eV": 0.57, "least_direct_gap_at": "M", "band_gap_with_spin_orbit_eV": null}, "ground_state": {"method": "r²SCAN", "program": "dft", "energy_above_hull_meV_per_atom": 0, "band_gap_eV": 0.0, "band_gap_with_spin_orbit_eV": 0.0, "magnetic_order": "ferromagnetic"}, "notes_on_the_results": {"notes": ["Both edges belong to the majority spin.", "HSE06 can hold up moments and open a false gap in a compound of a 4d or 5d metal that is really a metal, as many ruthenates and molybdates are.", "The structure was relaxed as a metal's, since r²SCAN leaves it no gap.", "The remaining notes are on the crystal's structure and ground state.", "Its Eu has a moment of about 6 μB, which marks it as trivalent, or nearly so. The real trivalent ion has no moment in its ground state, since its orbital moment, which is left out here, cancels its spin. r²SCAN also puts its one empty majority-spin 4f level at or just above the Fermi level, which closes any real gap or makes it far too narrow.", "A distortion to a lower symmetry strains the crystal by up to 0.8% and shifts atoms by up to 0.05 Å, which is averaged out in the structure that is given.", "r²SCAN puts europium's filled 4f states too high, which often closes a gap, and then makes its magnetic order unreliable. In that functional the crystal's electrons nearly fill whole bands, so the real one may well be a semiconductor."]}, "run_times": {"this_property": ["HSE06 single point with band energies, 3 runs (9 atoms, 126 k-points, spin-polarised): from 58 s (bands at 9 k-points) to 71 s (bands at 5 k-points) on 16 vCPUs (AMD EPYC), summing to 3.2 min.", "PBEsol+U single point, 6 runs (9 atoms, 3×3×3 k-mesh, spin-polarised): 12 to 33 s each on 4 vCPUs (AMD EPYC), summing to 1.8 min.", "PBEsol+U search for the lowest filling of the orbitals (9 atoms, 3×3×3 k-mesh, spin-polarised, light settings): 61 s on 4 vCPUs (AMD EPYC).", "Together these used 63 vCPU-minutes."]}}